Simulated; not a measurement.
{"formula": "CeO2", "space_group": "Fm-3m", "property": "a lanthanide's 4f levels, the gap with them, and whether a valence holds", "method": {"name": "r²SCAN+U on the 4f shell, starting from the crystal as relaxed in r²SCAN", "program": "our DFT code", "settings": {"U": 5, "valence": 4}, "run_in": "r²SCAN+U, with Ce⁴⁺ and U = 5 eV", "in_general": "The crystal is recalculated, unmoved, with U on the 4f electrons, their spins usually parallel, without spin–orbit coupling or multiplets. Gaps are mostly too narrow: at U = 5 eV, EuO gets 0.3 eV in its measured cell, against 0.9 measured (Steeneken, arXiv:1203.6771), and less if relaxed without U. Trivalent ions' 4f levels lie 1.5 to 2.5 eV too low against anions' states, which widens Ce³⁺'s gaps. Our DFT code or VASP gives the states and their weights on the 4f shell, and our own scripts steer the shell to its valence and read the levels from those weights.", "caveats": ["The U of 5 eV was chosen here among published values, partly by the measured gaps of the lanthanides' sesquioxides, which may have included this crystal."]}, "values": {"band_gap_with_the_4f_electrons_by_r²SCAN+U_in_eV": 2.68, "position_of_the_highest_filled_4f_level_by_r²SCAN+U_in_eV": null, "position_of_the_lowest_empty_4f_level_by_r²SCAN+U_in_eV": 2.8, "whether_the_4f_shell_keeps_its_valence_in_r²SCAN+U": true}, "structure": {"cell": {"a": 5.438}, "sites": [["Ce", "4a", 0, 0, 0], ["O", "8c", 0.25, 0.25, 0.25]], "relaxed_in": "r²SCAN", "starting_structure": "a measured one from the Crystallography Open Database"}, "notes_on_the_results": {"notes": ["4f levels: our DFT code calculated the crystal again in r²SCAN+U, with U − J = 5 eV on Ce's 4f electrons, which are in the valence, without spin–orbit coupling and without moving an atom. It started Ce as Ce⁴⁺, 4f⁰.", "The shell keeps that count. Its empty orbitals take 0.66 electrons more, by mixing with the neighbours' states.", "The lowest empty 4f level is centred 2.8 eV above the top of the filled states that are less than half 4f.", "Band gap with the 4f electrons: 2.68 eV, from states that are 10% 4f to states that are 97% 4f. Between the states that are less than half 4f, it is about 5.8 eV."]}, "run_times": {"this_calculation": ["Our DFT code, r²SCAN+U ground state and band edges (3 atoms, 5×5×5 k-mesh): 3 s on 16 vCPUs (Intel Xeon)."]}}